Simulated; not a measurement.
{"material": "amorphous Al₀.₉Hf₀.₁O₁.₃₃N₀.₁₅ on GaN", "family": "amorphous insulators on GaN and silicon carbide", "design": {"channel": "GaN", "host": "Al", "guest": "Hf", "share": 0.1, "nitrogen": 0.1}, "what": "band alignment of amorphous Al₀.₉Hf₀.₁O₁.₃₃N₀.₁₅ on GaN(0001)", "method": "The line-up is the mean of 10 stacks in r²SCAN, and the insulator's edges are the median of 6 vibrating cells in dielectric-dependent PBE0. All were quenched with the learned potential PET-MAD. The channel's edges are HSE06's, with spin–orbit coupling. The code is our DFT code, but for the channel's lattice and spin–orbit shift and the permittivity, which are VASP's. The interfaces are abrupt, with no interlayer. A stack has a gap if r²SCAN gives it over 0.3 eV at its one k-point. The others are averaged in, and the barriers are unsound if they are the majority. The optical permittivity is from r²SCAN in VASP.", "check_against_measurements": {"summary": "Barriers for holes were compared with 18 photoemission values from three groups, mostly of simple oxides on GaN. A change of insulator within one group's values was 0.63 eV off, against 1.03 eV for predicting no change, but among the metal oxides alone it was hardly better than predicting no change. Barriers for electrons failed the same check (1.6 eV off, no better than no change), and oxynitrides, the interface's own dipole and the other properties are unchecked.", "properties": {"barrier for holes": {"bar": "missed, with an error in a change of 0.63 eV, where 0.5 was allowed and predicting no change gives 1.03", "least_change_taken_as_resolved": "0.65 eV"}}, "failed": {"barrier for electrons": "an error in a change of 1.63 eV, against a bar of 0.50 and 1.60 for predicting no change"}}, "known_limit": "Against 12 measured cases on GaN and SiC, ten of this method's conduction edges were within about 0.8 eV, as often high as low. MgO's was about 3 eV too low, and that of an oxide of Al and Ti 1.5 eV too high. So a change in the barrier for electrons between insulators was no better than predicting none.", "caveats": ["By our own rule, a cell is partly crystallised if its cations' strongest Bragg peak is over half a perfect crystal's. Glassy ones have 0.15 to 0.4 of it, and some lie between.", "The hybrid's gaps of these glasses can miss those of real films by about 2 eV either way. Silica's is 9.9 eV against a measured 8.9 (Afanas'ev and Stesmans, 2000), and MgO's barriers on GaN are 2.3 eV for holes and 0.1 for electrons, against a measured 1.2 and 2.8 (Supardan and colleagues, 2019)."], "against_photoemission": "This very pair wasn't compared. In the check's Al₂O₃ on GaN, the insulator's conduction edge over the channel's valence edge is 0.13 eV above the median of 3 series of measurements (whose values span 0.8 eV), and the barrier for holes is within 0.1 eV of the median of 2 series of measurements (whose values span 0.8 eV). Nitrogen moves the valence edge, and this design may miss by another amount.", "percent_of_stacks_with_a_gap": 100.0, "channel_gap_ev": 3.154, "values": {"electron_barrier_ev": 2.149, "hole_barrier_ev": 1.112, "insulator_gap_ev": 6.415}, "standard_errors_of_sampling": {"electron_barrier_ev": 0.113, "hole_barrier_ev": 0.142, "insulator_gap_ev": 0.153}, "partly_crystallised_but_counted_with_the_rest": {"stacks": "0 of 10", "cells_of_the_glass": "0 of 6"}, "definitions": "The barrier for holes is the channel's valence edge less the insulator's, and that for electrons is the insulator's conduction edge less the channel's. By our own rule, the glass's valence edge passes over one filled level for every 20 anions, which in oxides usually puts it 0.2 to 0.7 eV under the highest, and with nitrogen can put it further. Its conduction edge passes over up to as many empty levels that are spread over fewer than ten atoms.", "run_times": ["r²SCAN and HSE06 on the channel's crystal in our DFT code (4 atoms): 11 s on 16 vCPUs (Intel Xeon).", "melt, quench and vibrations of the glass with PET-MAD, 6 runs (124 atoms): 1,663 to 3,257 s each on 4 vCPUs (AMD EPYC, Intel Xeon).", "r²SCAN relaxation of the glass in our DFT code, 6 runs (124 atoms): 115 to 425 s each on 16 vCPUs (AMD EPYC, Intel Xeon).", "levels of the glass in our DFT code, once with HSE06 and twice with dielectric-dependent PBE0, 6 runs (124 atoms): 215 to 1,347 s each on 16 vCPUs (AMD EPYC, Intel Xeon).", "melt and quench of the insulator on the channel with PET-MAD, 10 runs (303 atoms): 1,576 to 2,410 s each on 16 vCPUs (AMD EPYC).", "r²SCAN relaxation of the stack in our DFT code, 10 runs (393 atoms): 357 to 1,080 s each on 16 vCPUs (AMD EPYC, Intel Xeon)."]}